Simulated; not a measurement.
{"formula": "PbLa3VO8", "space_group": "Cmcm", "property": "Seebeck coefficient against doping and temperature", "of": {"carriers": "electrons"}, "method": {"name": "Boltzmann equation at a constant relaxation time, on HSE06's bands with spin–orbit coupling, as our own script fitted them to its levels and r²SCAN's", "program": "The DFT code and BoltzTraP2 26.3.1", "known_error": "In our only tests with gaps over 1 eV in r²SCAN, on three oxides and TiCoSb, whose gaps reach 2.2 eV, it fell short of all 14 measured coefficients, typically by a third."}, "notes": ["BoltzTraP2 interpolated the bands from 133 k-points that symmetry leaves distinct, and misses further points near the edges by about 2 meV.", "Each mass is that of one parabolic band with as many electrons and the same conductivity or Seebeck coefficient.", "While one sign of carrier conducts, the coefficient depends on how the relaxation time changes with energy, and not on its length. The second set of values has scattering in proportion to the density of states, which in doped crystals missed measurements by more, nearly always falling short, and sometimes had the wrong sign.", "Doping only moves the Fermi level in the static crystal's bands, which is crude at 10²¹ per cm³. Phonon drag and polarons are left out, and whether the crystal can be so doped or so heated isn't calculated.", "The remaining notes are on the crystal's structure and ground state.", "In our tests on thirteen oxides of pentavalent V, the gap in r²SCAN was from 13% narrower than the measured one to 30% wider, and more often wider."], "caution": "Some of these results are doubtful; see the notes after them.", "structure": {"cell": {"a": 5.879, "b": 17.956, "c": 7.913}, "sites": [["Pb", "4c", 0, 0.2103, 0.25], ["La", "4c", 0, 0.0067, 0.25], ["La", "8f", 0, 0.3954, 0.5115], ["V", "4c", 0, 0.8133, 0.25], ["O", "8e", 0.2577, 0, 0], ["O", "8f", 0, 0.2404, 0.5742], ["O", "8g", 0.234, 0.8727, 0.25], ["O", "8g", 0.2479, 0.118, 0.25]], "relaxed_in": "r²SCAN", "starting_structure": "a measured one from the Crystallography Open Database"}, "values": {"net_doping_per_cm3": [1e+18, 1e+19, 1e+20, 1e+21], "seebeck_coefficient_microvolt_per_K": {"300 K": [-730, -532, -335, -148], "600 K": [-782, -584, -385, -185], "900 K": [-800, -601, -402, -200]}, "seebeck_coefficient_with_scattering_by_density_of_states_microvolt_per_K": {"300 K": [-688, -490, -296, -137], "600 K": [-775, -577, -379, -186], "900 K": [-797, -599, -400, -199]}, "seebeck_coefficient_by_axis_microvolt_per_K": {"a": {"300 K": [-683, -484, -286, -86], "600 K": [-733, -534, -336, -136], "900 K": [-770, -572, -373, -176]}, "b": {"300 K": [-672, -474, -278, -105], "600 K": [-754, -556, -358, -168], "900 K": [-793, -595, -397, -201]}, "c": {"300 K": [-747, -549, -352, -162], "600 K": [-792, -593, -395, -192], "900 K": [-804, -606, -407, -203]}}, "conductivity_over_relaxation_time_1e18_per_ohm_m_s": {"300 K": [0.0088, 0.087, 0.87, 8.0], "600 K": [0.0072, 0.072, 0.72, 6.8], "900 K": [0.006, 0.06, 0.59, 5.6]}, "conductivity_over_relaxation_time_by_axis_1e18_per_ohm_m_s": {"a": {"300 K": [0.0059, 0.058, 0.57, 4.0], "600 K": [0.0032, 0.032, 0.31, 2.5], "900 K": [0.0022, 0.022, 0.21, 1.8]}, "b": {"300 K": [0.00076, 0.0076, 0.072, 0.48], "600 K": [0.00044, 0.0044, 0.043, 0.36], "900 K": [0.00033, 0.0033, 0.033, 0.3]}, "c": {"300 K": [0.02, 0.2, 2.0, 20], "600 K": [0.018, 0.18, 1.8, 18], "900 K": [0.015, 0.15, 1.5, 15]}}, "fermi_level_above_the_conduction_band_bottom_eV": {"300 K": [-0.16, -0.1, -0.04, 0.04], "600 K": [-0.37, -0.25, -0.13, 0.0], "900 K": [-0.59, -0.41, -0.23, -0.04]}, "conductivity_mass_in_electron_masses": {"300 K": [3.2, 3.2, 3.3, 3.5], "600 K": [3.9, 3.9, 3.9, 4.2], "900 K": [4.7, 4.7, 4.8, 5.1]}, "seebeck_mass_in_electron_masses": {"300 K": [6.3, 6.3, 6.3, 6.0], "600 K": [4.7, 4.7, 4.6, 4.2], "900 K": [3.6, 3.6, 3.5, 3.2]}, "highest_power_factor_over_relaxation_time_1e10_W_per_m_K2_s": {"300 K": 18, "600 K": 23, "900 K": 22}, "doping_at_that_power_factor_per_cm3": {"300 K": 8e+20, "600 K": 9e+20, "900 K": 1e+21}, "seebeck_coefficient_at_that_power_factor_microvolt_per_K": {"300 K": -166, "600 K": -192, "900 K": -200}, "gap_of_these_bands_eV": 3.88}, "ground_state": {"method": "r²SCAN", "program": "dft", "energy_above_hull_meV_per_atom": 0, "magnetic_order": "none"}, "notes_on_the_results": {"notes": ["The bands are r²SCAN's, corrected by a fit to HSE06's own levels at 48 k-points. Near the edges the fit misses a point that is left out of it by about 11 meV, on average.", "The bands have a gap of 3.88 eV, against a gap of 3.00 eV in r²SCAN with spin–orbit coupling. HSE06 places f bands only roughly, so these results would be unreliable if the narrow f bands of La lay near a band edge, which this calculation doesn't tell.", "Within 0.3 eV of their bottom, the conduction bands have minima at the zone-boundary point k = (0, 0, 0.5) (one valley, shared by 2 bands) and at the zone-boundary point k = (0.5, 0.5, 0.5) (one valley, shared by 2 bands, 0.05 eV higher). Here k is in the reciprocal axes of the conventional cell. Near the valence band's top the fit misses one of HSE06's own levels by 41 meV. Valleys with a barrier of under 15 meV between them count as one.", "The values without an axis are for grains of all orientations side by side. It can conduct under 5% as well along b as it does at best, so the coefficient there is of little use.", "The highest power factor is sought among the dopings of 10¹⁷ to 10²¹ per cm³ that give the coefficient the carriers' own sign, and leave the Fermi level within 0.5 eV of the gap. At 900 K it is still rising at one of those limits."]}, "run_times": {"this_property": ["r²SCAN+SOC single point with band energies, 5 runs (26 atoms, 24 k-points): from 39 s (bands at 6 k-points) to 2.1 min (bands at 42 k-points) on 16 vCPUs (Intel Xeon), summing to 7.0 min.", "Gaussian-process model of a hybrid's correction to the bands, 4 runs: 1 to 2 s each on 4 vCPUs (Intel Xeon), summing to 6 s.", "HSE06+SOC single point with band energies, 7 runs (26 atoms, 15 k-points, bands at 6 k-points, light settings): 2.4 to 3.9 min each on 32 vCPUs (Intel Xeon), summing to 21 min.", "BoltzTraP2, band interpolation and Boltzmann transport (26 atoms, 17 bands, 133 irreducible k-points): 4 s on 4 vCPUs (Intel Xeon).", "BoltzTraP2, band interpolation and search for valleys (26 atoms, 17 bands, 133 irreducible k-points): 2 s on 4 vCPUs (Intel Xeon).", "Together these used 13 vCPU-hours."]}}